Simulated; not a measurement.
{"formula": "TlSe", "space_group": "I4/mcm", "property": "the elastic constants, and the bulk, shear and Young's moduli, in a hybrid", "method": {"name": "small strains in a hybrid, starting from the crystal as relaxed in r²SCANh", "program": "dft", "run_in": "r²SCANh", "as_run": ["The DFT code strained the relaxed crystal in r²SCANh. Its stresses are corrected for a coarse k-mesh by runs of r²SCAN."], "in_general": "The crystal is strained slightly along each independent direction, in the hybrid that relaxed it and its own magnetic order. Each cell's atoms are relaxed on a coarse k-mesh, and r²SCAN's change of stress on a fine one corrects for that, except in a magnetic or correlated insulator, or where a strain nearly closes r²SCAN's gap. The moduli are Hill's means at 0 K. The DFT code relaxes the crystal and each strained cell's atoms, and gives the stresses. Our own scripts combine them and fit the constants."}, "notes": ["The DFT code strained the relaxed crystal in r²SCANh. Its stresses are corrected for a coarse k-mesh by runs of r²SCAN."], "values": {"bulk_modulus_in_GPa": 27, "shear_modulus_in_GPa": 13, "Young's_modulus_in_GPa": 34}, "structure": {"cell": {"a": 8.137, "c": 7.06}, "sites": [["Tl", "4a", 0, 0, 0.25], ["Tl", "4b", 0, 0.5, 0.25], ["Se", "8h", 0.1761, 0.6761, 0]], "relaxed_in": "r²SCANh", "starting_structure": "a measured one from the Crystallography Open Database"}, "notes_on_the_results": {"notes": ["Elastic constants in GPa (atoms relaxed under strains of about 1%, x along a and y in the plane of a and b): C₁₁ = 41.9, C₁₂ = 16.9, C₁₃ = 15.0, C₃₃ = 72.8, C₄₄ = 10.9, C₆₆ = 11.5.", "A polycrystal, by Hill's mean: bulk modulus 27.2 GPa, shear modulus 13.3 GPa, Young's modulus 34.4 GPa, Poisson's ratio 0.29.", "Held at the hybrid's lattice and not its own, and with its atoms relaxed, r²SCAN gives a bulk modulus of 27.4 GPa and a shear modulus of 13.1 GPa."]}, "run_times": {"this_calculation": ["r²SCAN relaxation in a fixed cell for the elastic constants, 5 runs (8 atoms, 6×6×6 k-mesh): from 8 s (3 steps) to 43 s (5 steps) on 16 vCPUs (AMD EPYC), summing to 2.1 min.", "r²SCANh relaxation in a fixed cell for the elastic constants, 4 runs (8 atoms, 32 k-points, 1 step): 45 to 53 s each on 16 vCPUs (AMD EPYC), summing to 3.3 min.", "r²SCAN single point for the elastic constants, 8 runs (8 atoms): from 3 s (32 k-points) to 25 s (6×6×6 k-mesh) on 4 vCPUs, summing to 76 s.", "Together these used 92 vCPU-minutes."]}}